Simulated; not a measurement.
{"formula": "NaYbP2O7", "space_group": "P2_1/c", "property": "band gap", "method": {"name": "HSE06, without phonons or spin–orbit coupling", "program": "dft", "known_error": "We have no test on such magnets, and in our tests on 44 magnetic insulators of 3d metals HSE06 missed the measured gap by 0.7 eV on average."}, "notes": ["Spin–orbit coupling, which is left out, splits a partly filled f shell, and may change this gap markedly.", "Coordinates of k are in the reciprocal axes of the conventional cell.", "The remaining notes are on the crystal's structure and ground state.", "r²SCAN binds trivalent Yb too weakly, by about 0.6 eV for each Yb atom beyond its usual error, and divalent YbCl₂ by 0.4, in our tests against measurement. It also puts Yb's filled 4f levels too high, which narrows the gap of a compound of divalent Yb or closes it.", "r²SCAN can choose the wrong magnetic order, or give one to a crystal that really has none."], "caution": "The crystal's structure or ground state is in some doubt; see the notes after the results.", "values": {"band_gap_eV": 5.01, "gap_type": "direct", "valence_top_at": "zone-boundary point k = (0, 0, 0.5)", "conduction_bottom_at": "zone-boundary point k = (0, 0, 0.5)", "least_direct_gap_eV": 5.01, "band_gap_with_spin_orbit_eV": null}, "structure": {"cell": {"a": 9.04, "b": 5.336, "c": 13.922, "beta": 116.39}, "sites": [["Na", "4e", 0.0548, 0.225, 0.1939], ["Yb", "4e", 0.2456, 0.237, 0.9766], ["P", "4e", 0.188, 0.7177, 0.118], ["P", "4e", 0.3168, 0.7497, 0.8467], ["O", "4e", 0.0285, 0.7019, 0.621], ["O", "4e", 0.1893, 0.063, 0.5976], ["O", "4e", 0.2098, 0.5336, 0.8528], ["O", "4e", 0.2311, 0.6289, 0.543], ["O", "4e", 0.2297, 0.5016, 0.3397], ["O", "4e", 0.3314, 0.7208, 0.7362], ["O", "4e", 0.4912, 0.738, 0.9336]], "relaxed_in": "r²SCAN", "starting_structure": "a measured one from the Crystallography Open Database"}, "ground_state": {"method": "r²SCAN", "program": "dft", "energy_above_hull_meV_per_atom": 4, "band_gap_eV": 1.05, "band_gap_with_spin_orbit_eV": 0.86, "magnetic_order": "ferromagnetic", "kind_of_order_is_decided_in_this_method": false}, "notes_on_the_results": {"notes": ["Both edges belong to the minority spin.", "The conduction bands are as low at the zone-boundary point k = (0.5, 0.5, 0), to within 0.01 eV.", "HSE06 with spin–orbit coupling isn't set up here for magnets. The change that the coupling makes in r²SCAN would leave a gap of 4.82 eV, but what it does to this partly filled shell there needn't hold in HSE06.", "The remaining notes are on the crystal's structure and ground state.", "The magnetic order is undecided, since the lowest states are too close to rank with confidence.", "The gap depends on the order: in r²SCAN and on the same k-points, another state, with opposed spins and no net moment, has a gap that is 0.06 eV wider.", "The ground state's band edges weren't searched for again with spin–orbit coupling, so its gap with that may be too wide."]}, "run_times": {"this_property": ["HSE06 single point with band energies (44 atoms, 12 k-points, bands at 8 k-points, spin-polarised): 31 min on 32 vCPUs (AMD EPYC)."]}}